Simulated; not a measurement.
{"material": "amorphous SiO₂/largely crystalline HfO₂ with an oxide layer of 75% Pb and 25% V", "family": "dipole layers between amorphous silica and largely crystalline hafnia", "design": {"dopant": "Pb", "codopant": "V", "share": 25}, "added_cations_1e14_per_cm2": {"Pb": 5.44, "V": 1.81}, "method": "Learned potentials made this structure. NEP89 quenched the two films, and PET-MAD relaxed them, and then, with every mass set to 25 u, melted the middle of the stack at 5000 K, held it at 3200 K for 4.5 ps, cooled it to 1400 K in 9 ps and then to 100 K, and relaxed it. r²SCAN at 500 eV (PAW, Γ point, dipole correction) then relaxed it for up to 12 steps, towards 0.12 eV/Å. Atoms tagged 0 stayed where the potentials put them, and those tagged 2 moved as one body. The undoped stacks' and crystalline oxides' values were calculated beforehand in the DFT code, with the same PAW files. A threshold shift is the vacuum step of a blank, which is the same stack with a layer of HfO₂, less this stack's.", "check_against_measurements": "This method missed its check: for six elements, differences between mean shifts were 0.32 V off, where 0.25 was allowed and predicting no change gives 0.44. That supports a large change's direction, and not its size. The other quantities are unchecked. No measured shift was compared for Pb. No measured shift was compared for V.", "limits": "There is no silicon channel, gate metal or fixed charge, and the layer was put at the interface by hand. The potentials have no explicit long-range electrostatics. PET-MAD's energies favour large dipoles more than r²SCAN's do, so it probably exaggerates differences between layers. The slab's free faces can set its gap. The melt's height is fixed by an assumed volume for each oxide, which the added thickness mostly repeats.", "note": "This is one small glass. Its step scatters from glass to glass by 0.6 to 1.2 V, depending on the layer, so only the mean of many is a prediction. A state's shares are as the DFT code divides it among the atoms, and another division would give other shares.", "zero_of_the_shifts": "The blank only adds HfO₂ to HfO₂, which should shift nothing, yet its vacuum step lies 0.26 ± 0.05 V from that of the stack with no layer, for an unknown cause. So the zero of these shifts is unsure by about that much, and those from the blank were mostly more negative than the measured ones.", "threshold_shift_of_all_cells_V": {"mean": -0.784, "standard_error": 0.07, "cells": 127, "mean_from_the_stack_with_no_layer": -0.523}, "r2SCAN": {"vacuum_step_hafnia_less_silica_eV": -0.149, "slab_gap_eV": 2.375, "highest_filled_state_shares": {"O": 0.92, "Si": 0.0, "Hf": 0.04, "V": 0.0, "Pb": 0.03}, "lowest_empty_state_shares": {"O": 0.22, "Si": 0.0, "Hf": 0.02, "V": 0.73, "Pb": 0.02}, "threshold_shift_V": -1.24, "largest_force_left_eV_per_angstrom": 0.071, "dopants": {"Pb": {"effective_coordination_number": 3.78, "oxygen_bond_angstrom": 2.386, "share_of_its_oxygens_on_Si": 0.41, "share_of_its_oxygens_on_Hf": 0.41}, "V": {"effective_coordination_number": 4.02, "oxygen_bond_angstrom": 1.732, "share_of_its_oxygens_on_Si": 0.11, "share_of_its_oxygens_on_Hf": 0.56}}, "Si_O_Si_bridges": 44, "oxygens_on_one_Si": 7, "O_O_bonds": 0}, "structure_from_the_learned_potentials": {"cell_angstrom": [10.5, 10.5, 30.0], "elements": "O O O Si O O Si Si O O O O O O Si O O Si Si O O O Si O O Si Si Si Si O O O Si Si O O O O O O O O O Si O Si O O O O O O Si Si Si O Si O Si O Si O O Si O Si Si O O O O O O O Hf O O O Hf O O O Hf O O O O Hf Hf Hf O Hf Hf Hf O Hf Hf O Hf O Hf Hf O O O Hf Hf O O O O O Hf O O O Hf O O O Hf Hf O Hf O Hf Hf O O O O O O O O O Hf O O O O O O O V O O O Pb O Pb O Pb Pb V O O O Pb O O Pb O", "tags": "0010101110110011100001100000111101010111100011001100110001111111000011002121222112111212221121211121112122122111121222122221211111122211222212121111111111111111111", "positions_angstrom": [[1.993, 1.491, 9.009], [4.124, 2.274, 7.612], [1.554, 9.939, 12.201], [9.264, 4.665, 6.088], [8.64, 9.05, 10.142], [5.684, 2.677, 5.581], [4.77, 9.901, 9.72], [3.082, 3.365, 11.457], [8.234, 1.165, 10.243], [8.797, 4.752, 7.642], [7.298, 7.588, 11.897], [0.699, 5.896, 10.071], [2.145, 7.383, 8.072], [10.11, 0.345, 8.764], [5.081, 5.053, 12.91], [9.81, 8.592, 12.354], [3.538, 3.433, 9.896], [0.971, 0.713, 8.002], [4.201, 2.12, 6.006], [4.209, 0.537, 5.644], [8.827, 8.846, 6.098], [2.376, 1.936, 11.707], [8.688, 10.421, 9.308], [0.707, 1.694, 6.719], [6.186, 9.282, 6.077], [2.077, 8.446, 6.84], [9.853, 7.606, 6.407], [4.667, 9.713, 6.465], [7.015, 0.877, 11.291], [5.257, 8.266, 13.321], [8.754, 5.256, 14.858], [4.306, 3.687, 12.459], [0.854, 7.152, 9.037], [9.734, 4.412, 13.915], [7.365, 2.613, 7.712], [4.645, 5.541, 14.395], [4.688, 10.034, 8.054], [3.328, 10.252, 10.353], [1.572, 7.228, 12.187], [0.826, 8.45, 10.066], [4.017, 0.353, 12.87], [10.065, 7.369, 8.034], [2.804, 2.816, 5.433], [7.881, 3.848, 8.629], [5.789, 0.517, 10.309], [7.365, 3.166, 13.249], [1.689, 9.894, 7.444], [1.978, 3.761, 7.71], [10.449, 5.367, 12.816], [5.01, 6.204, 11.768], [3.549, 8.567, 6.164], [7.71, 10.076, 8.101], [2.853, 0.373, 11.788], [1.041, 5.759, 11.7], [2.926, 2.761, 8.579], [8.186, 3.61, 5.415], [1.425, 3.113, 6.325], [5.229, 8.494, 10.452], [8.337, 8.807, 11.705], [7.559, 10.148, 12.244], [5.646, 7.701, 11.834], [8.953, 3.314, 12.942], [6.69, 2.09, 12.258], [0.821, 8.589, 11.685], [9.304, 6.249, 5.671], [7.235, 2.443, 6.089], [7.643, 9.903, 6.49], [7.726, 0.898, 5.799], [7.484, 4.186, 10.047], [2.087, 4.571, 11.767], [0.268, 4.088, 5.754], [0.856, 7.983, 5.856], [8.253, 4.808, 24.533], [9.346, 8.33, 20.951], [1.709, 3.055, 24.157], [0.348, 1.641, 16.929], [8.251, 1.308, 24.528], [0.237, 10.056, 22.771], [9.624, 8.305, 23.058], [4.061, 1.334, 20.919], [1.318, 6.644, 18.91], [0.235, 3.057, 22.77], [5.328, 8.208, 18.999], [9.388, 10.006, 18.952], [1.567, 8.32, 20.822], [2.96, 10.063, 22.574], [4.097, 8.247, 20.822], [1.71, 10.056, 24.159], [1.71, 6.554, 24.152], [6.96, 6.555, 24.16], [5.205, 4.814, 17.056], [2.684, 3.082, 20.437], [4.376, 8.308, 23.055], [2.745, 10.046, 20.423], [3.004, 8.308, 24.525], [8.005, 10.036, 20.426], [7.904, 6.558, 20.44], [5.059, 7.933, 16.912], [6.956, 3.055, 24.157], [1.341, 3.175, 18.672], [7.955, 3.03, 20.45], [0.074, 4.907, 19.256], [0.561, 1.307, 24.585], [6.815, 8.377, 20.504], [3.004, 4.805, 24.523], [9.623, 1.306, 23.058], [0.098, 1.252, 19.088], [5.812, 8.31, 24.585], [5.486, 3.055, 22.767], [1.353, 9.955, 18.878], [6.807, 1.191, 20.535], [1.562, 1.352, 20.508], [5.255, 1.389, 19.214], [2.962, 6.557, 22.569], [6.841, 4.786, 20.695], [5.488, 6.558, 22.771], [4.371, 1.305, 23.057], [0.563, 4.809, 24.583], [6.546, 6.488, 18.88], [8.211, 10.056, 22.574], [6.959, 10.056, 24.157], [9.622, 4.806, 23.058], [8.254, 8.306, 24.531], [5.387, 4.77, 19.188], [0.563, 8.303, 24.584], [2.702, 6.567, 20.484], [0.158, 8.316, 19.385], [6.561, 3.062, 18.905], [9.351, 3.074, 19.014], [9.357, 1.274, 20.867], [4.096, 4.804, 20.885], [8.21, 6.556, 22.575], [0.238, 6.555, 22.763], [5.811, 4.806, 24.582], [5.432, 1.257, 17.058], [9.338, 4.833, 20.911], [4.375, 4.806, 23.053], [5.81, 1.305, 24.584], [2.957, 3.052, 22.57], [3.002, 1.308, 24.533], [1.556, 4.796, 20.668], [8.208, 3.06, 22.573], [4.001, 6.498, 18.927], [5.49, 10.057, 22.764], [0.938, 3.307, 16.757], [0.007, 4.706, 17.143], [4.04, 3.026, 18.962], [6.697, 9.831, 15.469], [9.42, 1.252, 14.915], [7.327, 2.618, 14.793], [8.019, 4.086, 16.661], [9.322, 6.624, 18.998], [4.288, 9.749, 14.674], [3.441, 6.339, 16.685], [6.816, 0.235, 16.888], [0.071, 3.35, 14.912], [2.466, 3.65, 16.231], [6.622, 4.578, 13.085], [6.44, 7.134, 15.189], [4.21, 10.07, 19.013], [8.206, 1.176, 16.881], [4.673, 3.227, 15.586], [6.733, 9.899, 18.456]]}, "structure_after_r2SCAN": {"cell_angstrom": [10.5, 10.5, 30.0], "elements": "O O O Si O O Si Si O O O O O O Si O O Si Si O O O Si O O Si Si Si Si O O O Si Si O O O O O O O O O Si O Si O O O O O O Si Si Si O Si O Si O Si O O Si O Si Si O O O O O O O Hf O O O Hf O O O Hf O O O O Hf Hf Hf O Hf Hf Hf O Hf Hf O Hf O Hf Hf O O O Hf Hf O O O O O Hf O O O Hf O O O Hf Hf O Hf O Hf Hf O O O O O O O O O Hf O O O O O O O V O O O Pb O Pb O Pb Pb V O O O Pb O O Pb O", "tags": "0010101110110011100001100000111101010111100011001100110001111111000011002121222112111212221121211121112122122111121222122221211111122211222212121111111111111111111", "positions_angstrom": [[1.993, 1.491, 9.009], [4.124, 2.274, 7.612], [1.542, 9.907, 12.203], [9.264, 4.665, 6.088], [8.677, 9.015, 10.108], [5.684, 2.677, 5.581], [4.763, 9.852, 9.699], [3.138, 3.313, 11.438], [8.234, 1.123, 10.256], [8.797, 4.752, 7.642], [7.313, 7.501, 11.761], [0.777, 5.864, 10.019], [2.145, 7.383, 8.072], [10.11, 0.345, 8.764], [5.159, 4.97, 12.728], [9.808, 8.526, 12.337], [3.564, 3.414, 9.878], [0.971, 0.713, 8.002], [4.201, 2.12, 6.006], [4.209, 0.537, 5.644], [8.827, 8.846, 6.098], [2.4, 1.905, 11.704], [8.695, 10.401, 9.305], [0.707, 1.694, 6.719], [6.186, 9.282, 6.077], [2.077, 8.446, 6.84], [9.853, 7.606, 6.407], [4.667, 9.713, 6.465], [7.013, 0.801, 11.287], [5.194, 8.122, 13.093], [8.922, 5.078, 14.674], [4.419, 3.562, 12.367], [0.854, 7.152, 9.037], [9.834, 4.205, 13.706], [7.365, 2.613, 7.712], [4.665, 5.546, 14.141], [4.688, 10.034, 8.054], [3.341, 10.207, 10.379], [1.587, 7.189, 12.178], [0.828, 8.432, 10.071], [3.988, 0.29, 12.934], [10.065, 7.369, 8.034], [2.804, 2.816, 5.433], [7.881, 3.848, 8.629], [5.794, 0.439, 10.306], [7.413, 3.106, 13.151], [1.689, 9.894, 7.444], [1.978, 3.761, 7.71], [10.491, 5.208, 12.618], [5.104, 6.048, 11.511], [3.549, 8.567, 6.164], [7.71, 10.076, 8.101], [2.865, 0.332, 11.816], [1.132, 5.713, 11.633], [2.926, 2.761, 8.579], [8.186, 3.61, 5.415], [1.425, 3.113, 6.325], [5.236, 8.397, 10.288], [8.343, 8.732, 11.656], [7.571, 10.063, 12.215], [5.657, 7.573, 11.648], [8.973, 3.168, 12.739], [6.661, 2.005, 12.247], [0.825, 8.549, 11.689], [9.304, 6.249, 5.671], [7.235, 2.443, 6.089], [7.643, 9.903, 6.49], [7.726, 0.898, 5.799], [7.508, 4.167, 10.054], [2.255, 4.602, 11.756], [0.268, 4.088, 5.754], [0.856, 7.983, 5.856], [8.141, 4.388, 24.119], [9.248, 7.901, 20.528], [1.597, 2.635, 23.743], [0.345, 1.266, 16.523], [8.139, 0.888, 24.115], [0.125, 9.636, 22.358], [9.512, 7.885, 22.645], [3.961, 0.912, 20.508], [1.238, 6.221, 18.536], [0.123, 2.637, 22.356], [5.232, 7.788, 18.618], [9.31, 9.589, 18.545], [1.471, 7.917, 20.414], [2.848, 9.643, 22.16], [3.998, 7.841, 20.418], [1.597, 9.636, 23.746], [1.598, 6.134, 23.739], [6.848, 6.135, 23.747], [5.12, 4.406, 16.689], [2.604, 2.659, 20.038], [4.263, 7.888, 22.642], [2.654, 9.631, 20.002], [2.892, 7.888, 24.112], [7.92, 9.619, 20.023], [7.819, 6.145, 20.025], [4.989, 7.577, 16.531], [6.844, 2.635, 23.744], [1.295, 2.769, 18.306], [7.878, 2.614, 20.027], [0.021, 4.487, 18.893], [0.448, 0.887, 24.172], [6.72, 7.963, 20.098], [2.892, 4.385, 24.11], [9.511, 0.886, 22.644], [0.016, 0.822, 18.67], [5.7, 7.89, 24.172], [5.373, 2.635, 22.354], [1.28, 9.529, 18.441], [6.717, 0.77, 20.148], [1.466, 0.923, 20.088], [5.181, 0.98, 18.828], [2.85, 6.137, 22.156], [6.754, 4.376, 20.277], [5.376, 6.138, 22.357], [4.259, 0.885, 22.644], [0.45, 4.389, 24.169], [6.477, 6.082, 18.457], [8.099, 9.636, 22.161], [6.846, 9.636, 23.744], [9.509, 4.386, 22.644], [8.142, 7.886, 24.117], [5.295, 4.355, 18.79], [0.45, 7.883, 24.17], [2.62, 6.152, 20.078], [0.079, 7.895, 18.976], [6.489, 2.638, 18.499], [9.282, 2.669, 18.578], [9.265, 0.866, 20.438], [4.0, 4.386, 20.475], [8.098, 6.136, 22.161], [0.126, 6.135, 22.35], [5.699, 4.386, 24.169], [5.363, 0.869, 16.662], [9.241, 4.409, 20.501], [4.262, 4.386, 22.64], [5.697, 0.885, 24.17], [2.844, 2.632, 22.157], [2.89, 0.888, 24.12], [1.473, 4.379, 20.303], [8.095, 2.64, 22.16], [3.933, 6.09, 18.533], [5.378, 9.637, 22.351], [0.979, 2.943, 16.41], [0.072, 4.357, 16.782], [3.967, 2.606, 18.566], [6.582, 9.441, 15.112], [9.469, 1.008, 14.588], [7.389, 2.587, 14.701], [8.015, 4.121, 16.467], [9.236, 6.186, 18.572], [4.116, 9.39, 14.598], [3.396, 5.892, 16.207], [6.772, -0.157, 16.52], [0.202, 3.079, 14.566], [2.526, 3.236, 15.918], [6.701, 4.533, 12.969], [6.481, 6.97, 14.916], [4.135, 9.657, 18.604], [8.192, 0.696, 16.486], [4.758, 2.742, 15.261], [6.669, 9.513, 18.071]]}, "run_times": ["melt and quench of 2 cells with the learned potential PET-MAD, 64 runs (163 atoms): 3,244 to 5,828 s each on 4 vCPUs (AMD EPYC, Intel Xeon).", "r²SCAN relaxation, 127 runs (163 atoms): 108 to 819 s each on 16 vCPUs (AMD EPYC, Intel Xeon).", "HSE06 single point, 4 runs (163 atoms): 756 to 891 s each on 16 vCPUs (AMD EPYC)."]}